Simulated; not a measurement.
{"formula": "PdAu8In2", "space_group": "C2/m", "property": "optical response and colour of a metal", "method": {"name": "r²SCAN", "program": "dft", "known_error": "In our tests on 21 metals, its reflectance near 633 nm missed the measured one by 4 percentage points in the median, but by 19 to 28 in copper, TiN and AuAl₂, and in an earlier test by 38 in VN."}, "notes": ["The spectrum is that of independent particles, without local fields or spin–orbit coupling. The free electrons' damping isn't calculated, but taken as 0.1 eV. The transitions between bands are smeared by 0.1 eV, and their lifetimes, which would smooth peaks and dips, are left out.", "A reflectance is a flat surface's at normal incidence, and the colour is that of its mirror reflection in daylight. They and ε are means over polarisations. The film is free-standing and has that mean ε, and the sunlight is AM1.5G. The sphere is far smaller than the wavelength, and a value for a range is a mean over photon energy.", "r²SCAN puts the filled d bands of Au too high, so any transitions from them begin too low, in a true metal by some tenths of an eV.", "The lowest plasmon is taken as the first energy at which ε₁ rises through zero with an ε₂ under 2, or under 5 if that zero is sharp."], "structure": {"cell": {"a": 15.021, "b": 4.171, "c": 6.64, "beta": 107.86}, "sites": [["Pd", "2a", 0, 0, 0], ["Au", "4i", 0.0911, 0, 0.4491], ["Au", "4i", 0.173, 0, 0.91], ["Au", "4i", 0.3601, 0, 0.8074], ["Au", "4i", 0.4603, 0, 0.2645], ["In", "4i", 0.2799, 0, 0.3426]], "relaxed_in": "r²SCAN", "starting_structure": "a calculated one from the Alexandria database"}, "values": {"unscreened_plasma_energy_of_free_electrons_eV": 7.11, "least_unscreened_plasma_energy_over_polarisations_eV": 6.42, "polarisation_of_plasmon_and_onset": "in the direction in which the crystal conducts best", "lowest_plasmon_eV": null, "interband_onset_eV": null, "reflectance_percent": {"450 nm": 56, "550 nm": 66, "633 nm": 71, "650 nm": 72}, "permittivity_at_633_nm": {"ε1": -12, "ε2": 12}, "interband_ε2": {"0.5 eV": 82, "0.75 eV": 50, "1 eV": 22, "1.25 eV": 14, "1.5 eV": 12, "2 eV": 11, "3 eV": 8.3, "5 eV": 5.0}, "plasmonic_quality_−ε1/ε2_at_633_nm": 1.0, "colour_CIELAB": {"L*": 85, "a*": 1, "b*": 8, "C*": 8}, "sunlight_absorbed_by_an_opaque_piece_percent": 24, "daylight_through_a_10_nm_film_percent": 33, "width_of_hyperbolic_range_eV": 0.0, "absorption_of_a_small_sphere_in_water_um2_per_um3": {"400 to 700 nm": 23, "700 to 1350 nm": 2.8}, "mean_interband_ε2_from_800_to_2500_nm": 32}, "ground_state": {"method": "r²SCAN", "program": "dft", "energy_above_hull_meV_per_atom": 53, "magnetic_order": "none"}, "notes_on_the_results": {"notes": ["The free electrons' plasma energy is 7.11 eV (7.8 along b, 7.1 at 16° from a and 6.4 at 34° from c). The plasmon is given for light polarised in the direction in which the crystal conducts best. That polarisation's ε₁ first rises through zero at 5.65 eV, but with an ε₂ of 4.9 that is too damped to count as a plasmon. With such a loss a zero counts only if its width is under a fifth of its energy, and this one's width is more than that energy. That polarisation has no plasmon up to 24 eV.", "For light polarised in the direction in which the crystal conducts best, the ε₂ of the transitions between bands is already over 1 at 0.3 eV, the lowest energy that is looked at, so no onset is given.", "At 633 nm, depending on the polarisation, the reflectance runs from 68 to 73%, a contrast of 5 points.", "The absorption of a small sphere of it in water has no strong, clear peak between 0.5 and 5 eV, but rises to 79 μm² per μm³ by 5 eV. The sphere's plasmon needs ε₁ near −3.5 and a small ε₂.", "From 5.66 eV to 6.44 eV, ε₁ is negative for one polarisation and positive for another. But to count as hyperbolic it has to be larger in size than ε₂ in both, and no such range is 0.05 eV wide. Within that stretch it comes nearest at 6.08 eV, where ε is −0.23 + 5.0i at 12° from c and 0.22 + 4.7i at 30° from a."]}, "run_times": {"this_property": ["r²SCAN single point with independent-particle optics (11 atoms, 360 k-points, 180-point k-mesh for the optics, 164 bands, k·p interpolation between the k-points): 70 s on 16 vCPUs (AMD EPYC)."]}}